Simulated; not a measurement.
{"formula": "ZnInAsSe", "space_group": "R3m", "property": "dielectric response", "method": {"name": "r²SCAN perturbation theory for the field, and r²SCAN+rVV10 finite displacements for the vibrations, at 0 K", "program": "dft", "known_error": "In our tests against measurements, in r²SCAN, electronic permittivities of main-group and closed-shell compounds were typically 4% too high (65 crystals), and static ones under 20 were 4% off (85, mostly measured at room temperature)."}, "notes": ["In our tests on crystals that have gaps under 1.5 eV and no Pb or Bi, the electronic permittivity was up to 40% off.", "The indices and the reflectance, at normal incidence, hold well below the gap and above the vibrations, and the polarisability is by Clausius and Mossotti's relation. A single permittivity is a mean over directions, and the single index and the reflectance follow from the mean electronic permittivity. The principal indices are listed lowest first, and the birefringence is their spread.", "Tensors have x along a and y in the plane of a and b, and a Born tensor is that of the atom at its site's listed position, with a row for each direction of the field.", "The listed frequencies are harmonic, at Γ and transverse, with each degenerate set given once. Stability away from Γ wasn't calculated.", "The static permittivity is for a cell that keeps its shape, so it leaves out any part from a piezoelectric strain."], "caution": "Some of these results are doubtful; see the notes after them.", "values": {"static_permittivity": 12.4, "electronic_permittivity": 9.0, "ionic_permittivity": 3.36, "refractive_index": 3.0, "principal_refractive_indices": [2.939, 3.031, 3.031], "birefringence": 0.092, "reflectance_below_the_gap": 0.25, "electronic_polarisability_Å3_per_formula_unit": 17.7, "static_permittivity_tensor": [[12.7, 0, 0], [0, 12.7, 0], [0, 0, 11.7]], "electronic_permittivity_tensor": [[9.19, 0, 0], [0, 9.19, 0], [0, 0, 8.64]], "born_charges_e": [{"site": "Zn", "mean": 2.08, "tensor": [[2.07, 0, 0], [0, 2.07, 0], [0, 0, 2.09]]}, {"site": "In", "mean": 2.58}, {"site": "As", "mean": -2.23, "tensor": [[-2.34, 0, 0], [0, -2.34, 0], [0, 0, -2.01]]}, {"site": "Se", "mean": -2.43, "tensor": [[-2.31, 0, 0], [0, -2.31, 0], [0, 0, -2.66]]}], "infrared_active_frequencies_cm-1": [46, 162, 168, 192, 233, 237], "permittivity_that_each_adds": [0.05, 0.02, 1.57, 0.67, 0.33, 0.72], "other_optical_frequencies_cm-1": [], "highest_polar_longitudinal_frequency_cm-1": 254}, "structure": {"cell": {"a": 4.174, "c": 20.265}, "sites": [["Zn", "3a", 0, 0, 0], ["In", "3a", 0, 0, 0.4972], ["As", "3a", 0, 0, 0.1194], ["Se", "3a", 0, 0, 0.6281]], "relaxed_in": "r²SCAN+rVV10", "starting_structure": "a calculated one from the Alexandria database"}, "ground_state": {"method": "r²SCAN+rVV10", "program": "dft", "energy_above_hull_meV_per_atom": 49, "magnetic_order": "none"}, "notes_on_the_results": {"notes": ["The least direct gap is only 0.62 eV in r²SCAN, whose gaps are usually too narrow, so the electronic permittivity and the figures that follow from it may be too large. In our tests r²SCAN's ε∞ was 7% above measurement in GaAs, but 29% in Cu₂O, whose band edge has d states.", "Of the 3.36 that the ions add to the mean permittivity, 1.57 comes from the vibration at 168 cm⁻¹ (kinetic energy 51% Zn and 49% Se), 0.72 from that at 237 cm⁻¹ (62% As and 37% In) and 0.67 from that at 192 cm⁻¹ (63% Se and 37% In). The polar vibrations' mean frequency, weighted by what each adds and taken over inverse squares, is 189 cm⁻¹. That leaves out those under 168 cm⁻¹, which together add only 0.06.", "The lowest optical vibration's kinetic energy is 30% Zn, 28% In, 27% Se and 15% As, and the highest one's 62% As and 37% In.", "The remaining notes are on the crystal's structure and ground state.", "At its size, the gap in r²SCAN+rVV10 is typically 20 to 40% too narrow, by our tests, and can be under half the real one."]}, "run_times": {"this_property": ["r²SCAN+rVV10 finite-difference Γ-point phonons with their ground state (4 atoms, 392 k-points): 31 s on 16 vCPUs (AMD EPYC).", "r²SCAN DFPT permittivity and Born charges with their ground state (4 atoms, 392 k-points, further k-points of its own for the field's response): 55 s on 16 vCPUs (AMD EPYC).", "Together these used 23 vCPU-minutes."]}}